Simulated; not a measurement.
{"formula": "Sc3CoGa5", "space_group": "P-62m", "property": "electric field gradients and quadrupole couplings", "method": {"name": "r²SCAN", "program": "dft", "known_error": "In our tests on 74 crystals, 83 quadrupole couplings of various elements lay typically 10% from the measured ones, and within 25% four times in five, though small ones can be far off."}, "notes": ["The gradients are for atoms at rest. Vzz is the tensor's principal value of largest size. A coupling is the size of eQVzz/h, for the isotope's tabulated quadrupole moment Q (Stone, IAEA, INDC(NDS)-0833, 2021). A site's number counts its element's sites in the structure's order."], "caution": "Some of these results are doubtful; see the notes after them.", "values": {"sites": {"Sc": {"Vzz_1e21_V_per_m2": -1.46, "asymmetry": 0.77, "isotope": "45Sc", "quadrupole_coupling_size_MHz": 7.74, "highest_NQR_line_MHz": 1.55}, "Co": {"Vzz_1e21_V_per_m2": 1.23, "asymmetry": 0.0, "isotope": "59Co", "quadrupole_coupling_size_MHz": 12.5, "highest_NQR_line_MHz": 2.67}, "Ga1": {"Vzz_1e21_V_per_m2": -6.61, "asymmetry": 0.0, "Vzz_axis": "along c", "isotope": "69Ga", "quadrupole_coupling_size_MHz": 27.3, "highest_NQR_line_MHz": 13.7}, "Ga2": {"Vzz_1e21_V_per_m2": -6.65, "asymmetry": 0.11, "Vzz_axis": "along c", "isotope": "69Ga", "quadrupole_coupling_size_MHz": 27.5, "highest_NQR_line_MHz": 13.8}}}, "structure": {"cell": {"a": 6.574, "c": 4.014}, "sites": [["Sc", "3f", 0.403, 0, 0], ["Co", "1a", 0, 0, 0], ["Ga", "2d", "1/3", "2/3", 0.5], ["Ga", "3g", 0.7636, 0, 0.5]], "relaxed_in": "r²SCAN", "starting_structure": "a guess, made by putting other elements into another crystal's structure, and relaxing or resizing it with learned potentials"}, "ground_state": {"method": "r²SCAN", "program": "dft", "energy_above_hull_meV_per_atom": 0, "magnetic_order": "none"}, "notes_on_the_results": {"notes": ["By Löwdin's projections, Ga1's p orbital along the axis of Vzz holds 1.02 electrons, and the two across it 0.80 each on average; Ga2's p orbital along the axis of Vzz holds 0.98 electrons, and the two across it 0.74 each on average. These counts move charge from anions to cations, so they compare only between sites with like neighbours, and to about 0.03 electron. In our tests such counts followed large changes of a gradient, but not always those of about 10%.", "At Sc and Co, a coarser mesh of k-points may change the gradient by up to a quarter, or by 0.04 × 10²¹ V/m² where it is small.", "The remaining notes are on the crystal's structure and ground state.", "Learned potentials relaxed some other structures of this formula and put them higher, and DFT didn't calculate them, so one may still be lower."]}, "run_times": {"this_property": ["r²SCAN single point with electric field gradients (9 atoms, 3,380 k-points): 26 s on 16 vCPUs (AMD EPYC).", "r²SCAN single point with electric field gradients (9 atoms, 1,600 k-points): 48 s on 4 vCPUs (Intel Xeon).", "r²SCAN single point (9 atoms, 768 k-points): 41 s on 4 vCPUs (AMD EPYC).", "Together these used 13 vCPU-minutes."]}}